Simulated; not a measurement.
{"formula": "Ca6PN2I3", "space_group": "C2/m", "property": "relaxed structure and formation energy", "method": {"name": "r²SCAN+rVV10", "program": "dft"}, "notes": ["A learned potential took the relaxation's first steps, and DFT finished it. No distortion of lower symmetry was looked for, except any that an order of spins or orbitals brings, so the crystal may be unstable against one.", "The values with spin–orbit coupling rest on a further run, with no atom moved. All the others leave it out.", "The hull is built from a list of measured and predicted phases of these elements, in the same method. Most of those were relaxed by a learned potential and then loosely by DFT, which in a few left the potential's cell as it was.", "A label such as Ca1 counts that element's sites, in the structure's order.", "Our list of phases has no other structure of this formula, so none was compared.", "The gap in r²SCAN+rVV10 is typically 20 to 30% too narrow, by our tests."], "values": {"formation_energy_eV_per_atom": -1.476, "energy_above_hull_meV_per_atom": 23, "cohesive_energy_eV_per_atom": 4.04, "band_gap_eV": 2.4, "gap_is_direct": true, "least_direct_gap_eV": 2.4, "density_g_per_cm3": 3.83, "volume_Å3_per_atom": 24.56, "magnetic_order": "none", "formation_energy_with_spin_orbit_eV_per_atom": -1.469, "band_gap_with_spin_orbit_eV": 2.36, "least_direct_gap_with_spin_orbit_eV": 2.41, "dimensions_of_bonding": 3, "is_polar": false, "nearest_neighbours_Å": {"Ca–N": 2.51, "Ca–P": 2.79, "Ca–I": 3.16}, "neighbours": {"Ca1": "2 N at 2.51 Å (103° apart), 1 P at 2.79 Å, 1 Ca at 3.11 Å and 3 I (1 at 3.16 and 2 at 3.36 Å) [CaN₂PI₃ octahedron, angles 70 to 103°]", "Ca2": "2 N at 2.51 Å (103° apart), 1 P at 2.79 Å, 1 Ca at 3.12 Å and 3 I (1 at 3.18, 1 at 3.38 and 1 at 3.39 Å) [CaN₂PI₃ octahedron, angles 71 to 103°]", "P": "6 Ca at 2.79 Å", "N": "6 Ca at 2.51 Å", "I1": "6 Ca (2 at 3.16 and 4 at 3.38 Å)", "I2": "6 Ca (2 at 3.18, 2 at 3.36 and 2 at 3.39 Å)"}, "lowest_mixture_of_other_formulas": [{"formula": "Ca2NI", "space_group": "P6_3/mmc", "share_of_atoms": 0.667, "formation_energy_eV_per_atom": -1.426, "structure_is_from": "the Materials Project"}, {"formula": "Ca2PI", "space_group": "R-3m", "share_of_atoms": 0.333, "formation_energy_eV_per_atom": -1.647, "structure_is_from": "the Materials Project"}], "energy_above_that_mixture_meV_per_atom": 23}, "structure": {"cell": {"a": 6.823, "b": 11.815, "c": 7.658, "beta": 107.27}, "sites": [["Ca", "4i", 0.3079, 0, 0.8287], ["Ca", "8j", 0.24, 0.1827, 0.1726], ["P", "2a", 0, 0, 0], ["N", "4g", 0, 0.3334, 0], ["I", "2d", 0, 0.5, 0.5], ["I", "4h", 0, 0.1629, 0.5]], "relaxed_in": "r²SCAN+rVV10", "before_relaxation": {"source": "a calculated one from the Alexandria database", "space_group": "C2/m", "cell": {"a": 6.869, "b": 11.893, "c": 7.78, "beta": 107.1}, "sites": [["Ca", "4i", 0.3078, 0, 0.8296], ["Ca", "8j", 0.2395, 0.1824, 0.1717], ["P", "2a", 0, 0, 0], ["N", "4g", 0, 0.3335, 0], ["I", "2d", 0, 0.5, 0.5], ["I", "4h", 0, 0.1634, 0.5]]}}, "notes_on_the_results": {"notes": ["Through its 1 P, 2 N and 3 I, each Ca shares edges with 12 Ca, and corners with 6 Ca (Ca–N/P/I–Ca 171 to 180°).", "The formation energy is relative to fcc Ca, black P (measured enthalpies usually start from red P or else from white P, which lies higher), N₂ molecules and solid I₂.", "No moments survive from a start with parallel spins.", "The band gap is direct, at the zone-boundary point k = (0, 1, 0). The conduction bands are as low at the zone-boundary point k = (0.5, 0.5, −0.5), to within 0.01 eV. Here k is in the reciprocal axes of the conventional cell."], "on_the_method": {"known_error": "On compounds with a large volume per atom in our tests, it missed measured formation enthalpies by 0.06 eV per atom and volumes by 1.7% on average. Its competing phases and elements may have used any of our builds. Put on one zero, their energies agreed within 0.13 meV per atom in nine of ten, but about one magnetic run in fifty ended in another state."}}, "run_times": {"relaxation_and_ground_state": ["The learned potential PET-MAD, first guess at the structure, which DFT may not use (12 atoms): 15 s on 4 vCPUs (AMD EPYC).", "r²SCAN+rVV10 single point, 2 runs (12 atoms): 6 s (3×3×3 k-mesh) and 17 s (32 k-points, spin-polarised) on 4 vCPUs (Intel Xeon).", "r²SCAN+rVV10 single point (12 atoms, 160 k-points): 12 s on 16 vCPUs (Intel Xeon).", "r²SCAN+rVV10 relaxation (12 atoms, 32 k-points, 5 steps): 7 s on 16 vCPUs (AMD EPYC).", "r²SCAN+rVV10 single point with band energies, 2 runs (12 atoms, 32 k-points): 8 s (bands at 76 k-points) and 11 s (bands at 35 k-points) on 16 vCPUs.", "r²SCAN+rVV10+SOC single point with band energies (12 atoms, 3×3×3 k-mesh, bands at 9 k-points): 9 s on 16 vCPUs (AMD EPYC).", "Together these used 15 vCPU-minutes."]}}